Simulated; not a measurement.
{"formula": "LaRhBi", "space_group": "P-62m", "property": "relaxed structure and formation energy", "method": {"name": "r²SCAN", "program": "dft", "known_error": "On compounds other than oxides and halides in our tests, it missed measured formation enthalpies by 0.06 eV per atom and volumes by 1.6% on average. Its competing phases and elements may have used one too. Put on one zero, their energies agreed within 0.13 meV per atom in nine of ten, but about one magnetic run in fifty ended in another state."}, "notes": ["A learned potential took the relaxation's first steps, and DFT finished it. No distortion of lower symmetry was looked for, except any that an order of spins or orbitals brings, so the crystal may be unstable against one.", "The values with spin–orbit coupling rest on a further run, with no atom moved. All the others leave it out. In our tests on four compounds of Pb, formation energies lay 0.12 eV per atom below measured enthalpies on average without the coupling, and 0.03 below with it.", "The hull is built from a list of measured and predicted phases of these elements, in the same method. Most of those were relaxed by a learned potential and then loosely by DFT, which in a few left the potential's cell as it was.", "In our tests the cohesive energies of 22 transition metals missed by 0.4 eV per atom on average, and a compound carries its elements' errors in proportion.", "Without spin–orbit coupling, which lowers free atoms of Tl, Pb, Bi and Po, the cohesive energy is too high.", "The states at the Fermi level are averaged over about 0.1 eV.", "A label such as Rh1 counts that element's sites, in the structure's order.", "The formation energy is relative to double hcp La, fcc Rh and rhombohedral Bi."], "values": {"formation_energy_eV_per_atom": -0.868, "energy_above_hull_meV_per_atom": 29, "cohesive_energy_eV_per_atom": 4.75, "band_gap_eV": 0.0, "states_at_fermi_level_per_eV_per_atom": 0.44, "unenhanced_sommerfeld_coefficient_mJ_per_K2_per_mol_of_atoms": 1.04, "density_g_per_cm3": 10.23, "volume_Å3_per_atom": 24.38, "magnetic_order": "none", "formation_energy_with_spin_orbit_eV_per_atom": -0.837, "band_gap_with_spin_orbit_eV": 0.0, "states_at_fermi_level_with_spin_orbit_per_eV_per_atom": 0.43, "dimensions_of_bonding": 3, "is_polar": false, "nearest_neighbours_Å": {"Rh–Bi": 2.91, "La–Rh": 3.15}, "neighbours": {"La": "5 Rh (4 at 3.15 and 1 at 3.16 Å) and 6 Bi (2 at 3.34 and 4 at 3.47 Å)", "Rh1": "6 Bi at 2.91 Å and 3 La at 3.16 Å", "Rh2": "3 Bi at 2.93 Å and 6 La at 3.15 Å", "Bi": "4 Rh (2 at 2.91 and 2 at 2.93 Å) and 6 La (2 at 3.34 and 4 at 3.47 Å)"}, "shortest_distances_of_other_pairs_Å": {"Bi–Bi": 3.5}, "lowest_mixture_of_other_formulas": [{"formula": "La2Rh3Bi2", "space_group": "I2_13", "share_of_atoms": 0.778, "formation_energy_eV_per_atom": -0.778, "structure_is_from": "Alexandria"}, {"formula": "LaBi", "space_group": "Fm-3m", "share_of_atoms": 0.222, "formation_energy_eV_per_atom": -1.312, "structure_is_from": "the Materials Project"}], "energy_above_that_mixture_meV_per_atom": 29}, "structure": {"cell": {"a": 7.787, "c": 4.178}, "sites": [["La", "3f", 0.4062, 0, 0], ["Rh", "1a", 0, 0, 0], ["Rh", "2d", "1/3", "2/3", 0.5], ["Bi", "3g", 0.7405, 0, 0.5]], "relaxed_in": "r²SCAN", "before_relaxation": {"source": "a calculated one from the Open Quantum Materials Database", "space_group": "P-62m", "cell": {"a": 7.805, "c": 4.182}, "sites": [["La", "3f", 0.4059, 0, 0], ["Rh", "1a", 0, 0, 0], ["Rh", "2d", "1/3", "2/3", 0.5], ["Bi", "3g", 0.74, 0, 0.5]]}}, "notes_on_the_results": {"notes": ["Another structure of this formula, one built by analogy with a form of PrRhBi, in space group Pnma, lies 7 meV per atom above the crystal.", "The relaxed crystal is itself among the listed phases, one built by analogy with a form of TbRhBi.", "No lower state came from starting with parallel or opposed spins."]}, "run_times": {"relaxation_and_ground_state": ["The learned potential PET-MAD, first guess at the structure, which DFT may not use (9 atoms): 12 s on 4 vCPUs (AMD EPYC).", "r²SCAN single point, 9 runs (9 atoms): from 13 s (324 k-points, light settings) to 27 s (225 k-points, spin-polarised, light settings) on 4 vCPUs (AMD EPYC), summing to 3.2 min.", "r²SCAN single point, 3 runs (18 atoms, spin-polarised, light settings): from 21 s (5×5×5 k-mesh) to 50 s (162 k-points) on 16 vCPUs (AMD EPYC), summing to 2.0 min.", "r²SCAN relaxation (9 atoms, 225 k-points, 4 steps): 29 s on 4 vCPUs (AMD EPYC).", "r²SCAN single point with band energies (9 atoms, 250 k-points, bands at 120 k-points): 18 s on 16 vCPUs (AMD EPYC).", "r²SCAN single point with density of states (9 atoms, 112 k-points, 896-point k-mesh for the density of states): 27 s on 4 vCPUs (AMD EPYC).", "r²SCAN+SOC single point with density of states (9 atoms, 112 k-points, 896-point k-mesh for the density of states): 44 s on 16 vCPUs (AMD EPYC).", "Together these used 66 vCPU-minutes."]}}